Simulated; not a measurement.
{"formula": "Ge2Sb2Te5", "space_group": "P-3m1", "property": "electronic permittivity and Born charges", "method": {"name": "HSE06 perturbation theory, with the ions held, on the structure from r²SCAN+rVV10", "program": "dft", "known_error": "In our tests of HSE06 on 19 crystals without moments, the electronic permittivity was typically 2% from the measured one, and at worst 35% too low."}, "notes": ["The remaining notes are on the crystal's structure and ground state.", "A crystal with this formula and space group has been made, but this one began from another, predicted structure, and needn't have the same arrangement of atoms.", "Without spin–orbit coupling, a narrow gap in r²SCAN+rVV10 of a compound of Sb, Te, Hg or Tl can be too wide as well as too narrow.", "With spin–orbit coupling a gap in r²SCAN+rVV10 is usually too narrow, so it needn't be nearer the real one than the gap without."], "caution": "Some of these results are doubtful; see the notes after them.", "values": {"electronic_permittivity": null, "refractive_index": null, "principal_refractive_indices": null, "birefringence": null, "reflectance_below_the_gap": null, "electronic_polarisability_Å3_per_formula_unit": null, "electronic_permittivity_tensor": null, "born_charges_e": null}, "structure": {"cell": {"a": 4.246, "c": 17.214}, "sites": [["Ge", "2d", "1/3", "2/3", 0.0993], ["Sb", "2c", 0, 0, 0.3134], ["Te", "1a", 0, 0, 0], ["Te", "2d", "1/3", "2/3", 0.4126], ["Te", "2d", "1/3", "2/3", 0.8038]], "relaxed_in": "r²SCAN+rVV10", "starting_structure": "a calculated one from the Materials Project"}, "ground_state": {"method": "r²SCAN+rVV10", "program": "dft", "energy_above_hull_meV_per_atom": 17, "magnetic_order": "none"}, "notes_on_the_results": {"notes": ["The numbers that follow are only as calculated, and are too unsure to count as results. The response to a field didn't converge with the k-points of our usual mesh, and no finer one was run.", "Electronic permittivity ε∞, with the ions held: 40.05 in the plane of a and b and 23.48 along c, with a mean of 34.52. Well below the gap and above the vibrations, the mean gives a refractive index of 5.876, and the birefringence is 1.483, with the lower index for a field along c.", "Born charges in e, as means over directions: Ge +7.60 (principal values +4.69, +9.06 and +9.06), Sb +8.06 (principal values +4.40, +9.89 and +9.89), Te1 −7.47 (principal values −8.85, −8.85 and −4.72), Te2 −4.73 (principal values −6.28, −6.28 and −1.62), Te3 −7.20 (principal values −8.25, −8.25 and −5.11).", "Where the gap without exact exchange is narrow or closed, as it is here, HSE06's electronic permittivity can be far off.", "Spin–orbit coupling closes the gap in r²SCAN+rVV10, so these values, which leave it out, may be far off.", "The structure's stability wasn't tested in HSE06. In r²SCAN+rVV10 a vibration at Γ is imaginary, at 55i cm⁻¹."]}, "run_times": {"this_property": ["HSE06 single point (9 atoms, 36 k-points): 17 s on 16 vCPUs (AMD EPYC).", "HSE06 DFPT permittivity and Born charges with their ground state (9 atoms, 36 k-points): 5.1 min on 32 vCPUs (AMD EPYC).", "Together these used 2.8 vCPU-hours."]}}